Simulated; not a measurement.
{"formula": "Sr5V3O12Br", "space_group": "P6_3/m", "property": "large polarons", "method": {"name": "r²SCAN, by Fröhlich's model and Feynman's solution of it, from the band masses, the Born charges and the vibrations at Γ", "program": "dft", "known_error": "In our tests on six simple semiconductors and halides, the electrons' coupling lay within 20% of the value that follows from measurements in five (listed by Devreese, arXiv:cond-mat/0004497) and was half of it in CuCl (whose measured phonon we took from memory), and holes, edges of d or f bands and compounds of Pb, Bi or Po weren't tested."}, "notes": ["Spin–orbit coupling is left out. Where an edge is made of the levels of Br, other than s levels, it can change that carrier's mass severalfold, and the other values change with the mass.", "Masses are in electron masses, at the polar phonons' energy from each band edge, and α is the Fröhlich coupling. The model leaves out short-range forces, which can trap a carrier whatever its α.", "Here k is in the reciprocal vectors of the cell that is given.", "The remaining notes are on the crystal's structure and ground state.", "In our tests on thirteen oxides of pentavalent V, the gap in r²SCAN was from 13% narrower than the measured one to 30% wider, and more often wider."], "structure": {"cell": {"a": 10.353, "c": 7.271}, "sites": [["Sr", "4f", "1/3", "2/3", 0.0035], ["Sr", "6h", 0.2611, 0.005, 0.25], ["V", "6h", 0.4103, 0.3744, 0.25], ["O", "6h", 0.1531, 0.6598, 0.25], ["O", "6h", 0.532, 0.1343, 0.25], ["O", "12i", 0.0964, 0.3568, 0.5627], ["Br", "2b", 0, 0, 0]], "relaxed_in": "r²SCAN", "starting_structure": "a calculated one from the Materials Project"}, "values": {"electron_frohlich_coupling": 13.3, "electron_polaron_binding_meV": null, "electron_polaron_mass_m_e": null, "hole_frohlich_coupling": null, "hole_polaron_binding_meV": null, "hole_polaron_mass_m_e": null, "mean_longitudinal_polar_phonon_meV": 40}, "ground_state": {"method": "r²SCAN", "program": "dft", "energy_above_hull_meV_per_atom": 0, "magnetic_order": "none"}, "notes_on_the_results": {"notes": ["ε∞ is 3.38 and ε₀ is 10.8, and 1/ε∞ − 1/ε₀, as a mean over directions, is 0.203. The longitudinal polar modes that screen most lie between 16 and 112 meV. One mean stands for them only roughly.", "Electrons, at a point near k = (0, 0, 0.22): the conductivity mass is 9.8, and α uses ⟨√m⟩² = 11. Summed over the polar modes, α is 13.33, and with a mean phonon of 40 meV the length √(ħ/2mω) is 2.9 Å. The polaron is bound by 875 meV, and its mass is 6400. The polaron's binding and mass count as no value, since so strongly coupled a carrier may well trap itself and hop, which a large polaron's model doesn't describe.", "Holes, at Γ: the conductivity mass is 1.5, and α uses ⟨√m⟩² = 2.7. Summed over the polar modes, α is 6.72, and with a mean phonon of 40 meV the length √(ħ/2mω) is 6.0 Å. The polaron is bound by 305 meV, and its mass is 200. With the band's anisotropy, the coupling is taken to add to the polaron's mass as α = 10.31 would in a round band. By direction and band, the masses run from about 0.61 to 10 or more, so one mass stands for them only roughly. The polaron's binding and mass are unsure, since so strongly coupled a carrier may well trap itself and hop, which a large polaron's model doesn't describe. None of these numbers for the holes counts as a value, since in r²SCAN another valley at M, or a flat stretch of the band, lies within 0.05 eV of their edge, and the model leaves that out."]}, "run_times": {"this_property": ["r²SCAN DFPT Γ-point phonons, permittivity and Born charges with their ground state (42 atoms, 36 k-points, further k-points of its own for the field's response): 3.3 min on 16 vCPUs (Intel Xeon 6975P-C).", "r²SCAN single point with band energies, 5 runs (42 atoms, 36 k-points): from 7 s (bands at 7 k-points) to 60 s (bands at 64 k-points) on 16 vCPUs, summing to 2.3 min.", "Together these used 90 vCPU-minutes."]}}